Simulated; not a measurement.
{"formula": "TbMg2", "space_group": "P6_3/mmc", "property": "relaxed structure and formation energy", "method": {"name": "r²SCAN", "program": "our DFT code", "known_error": "On compounds of trivalent lanthanides with 4f in the core in our tests, it missed measured volumes by 1.5% and five formation enthalpies by 0.1 eV per atom on average."}, "notes": ["A learned potential took the relaxation's first steps, and DFT finished it. No distortion of lower symmetry was looked for, except any that an order of spins or orbitals brings, so the crystal may be unstable against one.", "The hull is built from a list of measured and predicted phases of these elements, in the same method. Most of those were relaxed by a learned potential and then loosely by DFT, which in a few left the potential's cell as it was.", "The states at the Fermi level are averaged over about 0.1 eV.", "A label such as Mg1 counts that element's sites, in the structure's order.", "The relaxed crystal is itself among the listed phases, one from the Materials Project.", "Tb is calculated as trivalent, with its 4f electrons held in the core, so their moment and levels are left out. Its PAW file is pslibrary's, regenerated with an added f projector that was set by agreement with VASP."], "values": {"formation_energy_eV_per_atom": -0.096, "energy_above_hull_meV_per_atom": 5, "band_gap_eV": 0.0, "states_at_fermi_level_per_eV_per_atom": 0.97, "unenhanced_sommerfeld_coefficient_mJ_per_K2_per_mol_of_atoms": 2.28, "density_g_per_cm3": 4.42, "volume_Å3_per_atom": 25.98, "magnetic_order_without_4f_moments": "none", "dimensions_of_bonding": 3, "is_polar": false, "nearest_neighbours_Å": {"Mg–Mg": 2.95, "Tb–Mg": 3.53}, "neighbours": {"Tb": "12 Mg (6 at 3.53, 3 at 3.54 and 3 at 3.55 Å) and 4 Tb (1 at 3.63 and 3 at 3.72 Å)", "Mg1": "6 Mg at 3.04 Å and 6 Tb at 3.55 Å [icosahedron]", "Mg2": "6 Mg (2 at 2.95, 2 at 3.04 and 2 at 3.10 Å) and 6 Tb (4 at 3.53 and 2 at 3.54 Å) [icosahedron]"}, "lowest_mixture_of_other_formulas": [{"formula": "TbMg3", "space_group": "Fm-3m", "share_of_atoms": 0.667, "formation_energy_eV_per_atom": -0.102, "structure_is_from": "the Materials Project"}, {"formula": "TbMg", "space_group": "Pm-3m", "share_of_atoms": 0.333, "formation_energy_eV_per_atom": -0.099, "structure_is_from": "the Materials Project"}], "energy_above_that_mixture_meV_per_atom": 5}, "measured": ["Measured at an unlisted temperature: a = 6.090 Å and c = 9.810 Å (Dopovidi Akademii Nauk Ukrains'koi RSR, page 766, 1964; COD 1522220). The relaxed volume is 1.1% smaller. In the measured cell, the relaxed fractional coordinates put every atom within 0.05 Å of its measured place.", "Measured: volume 26.26 Å³/atom (diffraction)."], "structure": {"cell": {"a": 6.052, "c": 9.829}, "sites": [["Tb", "4f", "1/3", "2/3", 0.0655], ["Mg", "2a", 0, 0, 0], ["Mg", "6h", 0.829, 0.658, 0.25]], "relaxed_in": "r²SCAN", "before_relaxation": {"source": "a measured one from the Crystallography Open Database", "space_group": "P6_3/mmc", "cell": {"a": 6.09, "c": 9.81}, "sites": [["Tb", "4f", "1/3", "2/3", 0.063], ["Mg", "2a", 0, 0, 0], ["Mg", "6h", 0.833, 0.666, 0.25]]}}, "notes_on_the_results": {"notes": ["The formation energy is relative to hcp Tb (with weak ferromagnetic 5d moments in r²SCAN; another order or stacking of that metal may lie slightly lower) and hcp Mg.", "Another structure of this formula, one built by analogy with a form of YMg₂, in space group Fd-3m, lies 2 meV per atom below the crystal, which counts as a tie, and has nearly the same volume.", "Formation energies here have false steps from one lanthanide to the next. The energy above the hull mostly cancels these steps. These calculations overstate the lanthanides' contraction. In our r²SCAN tests against measured cells, insulators' volumes were typically 2% too large with Pr or Nd and 1 to 2% too small with Dy to Tm, against 0.5% too large with Y, La or Lu.", "No lower state came from starting with parallel or opposed spins.", "In r²SCAN the crystal came out without moments, but a metal with much Tb can have a lower state with weak 5d moments, as the element has. Its formation energy, and any height above the hull, would then be slightly too high."]}, "run_times": {"relaxation_and_ground_state": ["Our DFT code, r²SCAN single point, 12 runs (12 atoms): from 4 s (144 k-points, light settings) to 2.5 min (144 k-points, spin-polarised, light settings) on 4 vCPUs, summing to 8.9 min.", "Our DFT code, r²SCAN single point, 4 runs (24 atoms, 72 k-points, spin-polarised, light settings): 88 s to 2.8 min each on 16 vCPUs, summing to 7.5 min.", "Our DFT code, r²SCAN relaxation (12 atoms, 144 k-points, 4 steps): 21 s on 16 vCPUs (Intel Xeon).", "Our DFT code, r²SCAN single point with band energies (12 atoms, 196 k-points, bands at 88 k-points): 8 s on 16 vCPUs (AMD EPYC).", "Together these used 2.7 vCPU-hours."]}}